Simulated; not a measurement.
{"material": "amorphous Ti₇₆Zn₁₇Ta₇ oxide", "family": "optical oxide films and glasses", "design": {"base": "Ti", "second": "Zn", "second_percent": 17, "third": "Ta", "third_percent": 7, "fourth": null, "fourth_percent": 0}, "nominal_atomic_percent": {"O": 65.1, "Ta": 2.44, "Ti": 26.53, "Zn": 5.93}, "method": "One cell of this glass, which learned potentials quenched from the melt and DFT then relaxed. One cell's values scatter about the glass's. Springs kept the hot anions from pairing. So fast a quench leaves more disorder than a real glass has, and the composition may really crystallise or unmix. VASP then calculated the cells in r²SCAN+rVV10 at one k-point, without spin. A cell counts as relaxed if no force is over 0.15 eV/Å. A learned potential proposes how the ions follow a strain or a field, and directions in which it slides are pinned. That can leave one cell's modulus a fifth too high. The moduli are Voigt's averages, an upper bound. Neighbours are counted within 1.32 times the cation's usual distance to its three nearest anions, and their means are over the cations. The mean bond length averages each kind of bond's median. The formation energy is from the elements' crystals and molecules, whose runs had their own cutoff and k-meshes, with no correction. The electrons' responses are plain r²SCAN's. The spectrum is of independent electrons on a finer mesh, with the empty bands raised by HSE06's shift. Tauc's line is fitted where α is 30,000 to 200,000 per cm, and no gap is given where it ends well below the cells' lowest transitions. The index is at 633 nm, from ε∞ in a finite field, with that spectrum's dispersion.", "check_against_measurements": {"summary": "Against measurements on dense films and bulk glasses of oxides and oxynitrides, this method's mean error, and its root-mean-square error in a change, were: density 1% low and 5% (45 cases); Young's modulus 18% low and 21% (29 cases); index 1% high and 3% (34 cases); dielectric constant κ 3% low and 37% (76 cases); Tauc gap 13% low and 23% (31 cases, and 1 with no value). Over amorphous materials of all sorts, they were 1% high and 2% for 50 bond lengths, and 1% high and 13% for 53 coordination numbers. No formation energy or thermal conductivity was compared.", "properties": {"density": {"bar": "met", "least_change_taken_as_resolved": "12%"}, "Young's modulus": {"bar": "missed, with an error in a change of 21% (23% among films), against a bar of 11% and 64% for predicting no change", "least_change_taken_as_resolved": "26%"}, "refractive index": {"bar": "missed, with an error in a change of 4.1% among films, against a bar of 3.5% and 19% for predicting no change", "least_change_taken_as_resolved": "7%"}, "dielectric constant κ": {"bar": "missed, with an error in a change of 37% (45% among films), against a bar of 15% and 90% for predicting no change", "least_change_taken_as_resolved": "57%"}, "Tauc gap": {"bar": "missed, with an error in a change of 23%, against a bar of 9% and 39% for predicting no change", "least_change_taken_as_resolved": "26%"}, "mean bond length": {"bar": "missed, with an error in a change of 2.7% among films, against a bar of 2% and 22% for predicting no change", "least_change_taken_as_resolved": "4%"}, "mean coordination number": {"bar": "missed, with an error in a change of 13% (15% among films), against a bar of 10% and 69% for predicting no change", "least_change_taken_as_resolved": "17%"}}}, "atoms_in_the_cell": {"O": 63, "Ta": 2, "Ti": 26, "Zn": 6}, "density_g_per_cm3": 4.516, "youngs_modulus_gpa": 114.712, "mean_coordination": 5.353, "mean_bond_length_angstrom": 1.943, "formation_energy_ev_per_atom": -3.069, "bulk_modulus_gpa": 91.192, "shear_modulus_gpa": 44.45, "failures": [], "structure_from_the_learned_potential": {"cubic_cell_side_angstrom": 10.366, "positions_angstrom": {"O": [[8.278, 8.804, 7.787], [7.837, 0.799, 9.089], [2.084, 1.549, 3.109], [0.883, 6.492, 2.553], [0.159, 7.594, 8.158], [9.455, 6.914, 0.383], [3.466, 9.245, 1.836], [10.152, 2.581, 8.934], [8.711, 8.068, 2.778], [5.708, 9.332, 8.061], [9.578, 0.628, 3.874], [0.08, 10.183, 8.892], [2.858, 10.327, 4.704], [3.445, 1.241, 1.136], [7.205, 1.734, 4.732], [9.23, 3.316, 3.672], [2.184, 2.307, 7.407], [9.059, 6.615, 5.562], [0.496, 1.495, 0.97], [9.139, 0.842, 6.591], [1.442, 5.33, 9.625], [1.523, 4.195, 1.802], [4.836, 1.822, 7.984], [5.107, 9.28, 3.811], [1.375, 7.093, 5.814], [4.287, 7.949, 9.829], [2.49, 2.905, 9.943], [7.582, 9.108, 5.307], [7.844, 6.232, 7.815], [0.755, 9.598, 5.791], [7.056, 7.887, 10.231], [9.246, 9.703, 0.594], [5.317, 0.525, 5.799], [3.931, 4.032, 2.268], [0.578, 4.578, 7.161], [0.799, 9.38, 2.834], [5.611, 2.64, 0.434], [8.289, 3.331, 6.464], [9.567, 4.202, 0.7], [7.398, 10.348, 2.679], [3.04, 4.933, 6.741], [4.057, 7.714, 6.012], [6.941, 5.362, 0.629], [6.009, 10.306, 0.414], [3.138, 9.705, 7.249], [1.694, 4.631, 4.384], [3.533, 2.535, 5.266], [1.49, 8.054, 0.257], [5.973, 7.261, 2.341], [5.248, 1.351, 3.033], [6.588, 3.598, 2.608], [5.284, 6.465, 7.749], [2.906, 7.758, 3.807], [8.491, 5.632, 2.627], [8.221, 1.974, 1.112], [0.666, 2.194, 5.308], [4.57, 5.215, 10.051], [6.259, 6.805, 5.243], [3.129, 6.53, 1.526], [6.665, 4.058, 8.704], [5.63, 4.042, 5.914], [4.212, 5.676, 4.216], [2.738, 7.091, 8.271]], "Ta": [[3.784, 1.069, 6.606], [9.44, 1.231, 10.043]], "Ti": [[8.916, 2.205, 5.205], [9.197, 9.73, 2.483], [0.381, 5.46, 0.848], [6.57, 10.309, 4.464], [4.692, 5.548, 6.122], [5.046, 7.425, 3.963], [3.228, 6.434, 10.054], [6.518, 5.694, 9.064], [2.666, 5.292, 2.99], [3.66, 0.41, 2.868], [1.983, 2.397, 1.411], [1.336, 6.331, 7.396], [6.498, 1.274, 1.522], [8.42, 3.814, 2.215], [1.974, 8.165, 2.155], [10.304, 8.329, 9.819], [2.063, 3.533, 5.749], [0.961, 0.643, 4.393], [7.685, 7.47, 6.308], [4.28, 8.197, 7.904], [9.827, 9.763, 7.172], [2.482, 8.554, 5.462], [5.382, 4.236, 1.199], [1.355, 3.403, 8.628], [7.711, 6.902, 1.451], [7.078, 9.463, 9.165]], "Zn": [[6.506, 2.844, 7.269], [9.782, 6.61, 3.812], [5.207, 8.593, 1.047], [4.178, 1.856, 9.764], [5.61, 3.0, 4.262], [9.019, 4.989, 6.903]]}}, "structure_relaxed_by_dft": {"cubic_cell_side_angstrom": 10.34, "positions_angstrom": {"O": [[8.303, 8.781, 7.814], [7.797, 0.847, 9.061], [2.079, 1.561, 3.107], [0.926, 6.533, 2.55], [0.217, 7.648, 8.093], [9.432, 6.934, 0.293], [3.492, 9.233, 1.833], [10.136, 2.563, 8.836], [8.72, 8.022, 2.773], [5.751, 9.22, 8.002], [9.53, 0.627, 3.849], [0.084, 10.21, 8.869], [2.864, 10.331, 4.722], [3.443, 1.26, 1.155], [7.207, 1.728, 4.668], [9.195, 3.306, 3.622], [2.199, 2.31, 7.4], [9.027, 6.589, 5.555], [0.496, 1.518, 0.972], [9.086, 0.825, 6.537], [1.377, 5.333, 9.639], [1.43, 4.212, 1.816], [4.816, 1.779, 8.002], [5.09, 9.25, 3.838], [1.362, 7.077, 5.763], [4.287, 7.879, 9.796], [2.491, 2.944, 9.942], [7.554, 9.074, 5.328], [7.807, 6.221, 7.832], [0.761, 9.585, 5.758], [7.055, 7.922, 10.271], [9.213, 9.712, 0.576], [5.32, 0.58, 5.798], [3.828, 3.981, 2.25], [0.554, 4.568, 7.14], [0.818, 9.391, 2.826], [5.623, 2.659, 0.518], [8.253, 3.318, 6.444], [9.484, 4.065, 0.563], [7.35, 10.249, 2.661], [2.994, 4.919, 6.714], [4.044, 7.655, 5.999], [6.923, 5.37, 0.646], [5.942, 10.273, 0.359], [3.146, 9.654, 7.229], [1.645, 4.645, 4.374], [3.496, 2.535, 5.241], [1.515, 8.094, 0.244], [6.005, 7.233, 2.367], [5.258, 1.35, 3.029], [6.558, 3.783, 2.693], [5.251, 6.384, 7.726], [2.915, 7.759, 3.795], [8.793, 5.596, 2.406], [8.17, 1.946, 1.155], [0.647, 2.184, 5.292], [4.55, 5.171, 10.031], [6.249, 6.738, 5.249], [3.162, 6.533, 1.533], [6.674, 3.987, 8.723], [5.605, 3.988, 5.947], [4.194, 5.654, 4.194], [2.733, 7.033, 8.256]], "Ta": [[3.743, 1.073, 6.598], [9.424, 1.279, 10.02]], "Ti": [[8.898, 2.217, 5.176], [9.172, 9.707, 2.471], [0.215, 5.4, 0.882], [6.544, 10.289, 4.477], [4.674, 5.498, 6.111], [5.048, 7.398, 3.973], [3.183, 6.374, 10.036], [6.476, 5.62, 9.056], [2.623, 5.307, 2.987], [3.656, 0.416, 2.872], [1.984, 2.438, 1.427], [1.332, 6.312, 7.347], [6.47, 1.196, 1.506], [8.373, 3.781, 2.166], [1.978, 8.161, 2.123], [10.307, 8.349, 9.761], [2.024, 3.522, 5.719], [0.948, 0.629, 4.354], [7.656, 7.442, 6.306], [4.276, 8.145, 7.888], [9.823, 9.754, 7.148], [2.493, 8.531, 5.44], [5.335, 4.25, 1.262], [1.356, 3.42, 8.616], [7.721, 6.918, 1.414], [7.095, 9.464, 9.132]], "Zn": [[6.504, 2.756, 7.288], [9.818, 6.594, 3.837], [5.193, 8.537, 1.038], [4.183, 1.887, 9.78], [5.613, 2.994, 4.273], [8.971, 4.966, 6.937]]}}, "run_times": ["melt and quench on the learned potential PET-MAD-S 1.6 (with VASP's single points, to correct its pressure), 6 runs (97 to 100 atoms): 7,548 to 9,998 s each on 4 vCPUs (AMD EPYC).", "r²SCAN+rVV10 relaxation in VASP, 6 runs (97 to 100 atoms): 497 to 12,044 s each on 16 vCPUs (AMD EPYC, Intel Xeon).", "r²SCAN response to a field in VASP, 4 runs (97 to 100 atoms): 826 to 1,899 s each on 16 vCPUs (AMD EPYC, Intel Xeon).", "r²SCAN+rVV10 force constants in VASP, 4 runs (97 to 100 atoms): 1,111 to 2,341 s each on 16 vCPUs (AMD EPYC, Intel Xeon).", "r²SCAN+rVV10 elastic constants in VASP, 6 runs (97 to 100 atoms): 3,684 to 6,955 s each on 16 vCPUs (AMD EPYC, Intel Xeon).", "HSE06 levels in VASP, 4 runs (97 to 100 atoms): 186 to 311 s each on 16 vCPUs (AMD EPYC, Intel Xeon).", "r²SCAN optical spectrum in VASP, 4 runs (97 to 100 atoms): 542 to 952 s each on 16 vCPUs (AMD EPYC, Intel Xeon)."]}